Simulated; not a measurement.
{"series": "The residual resistivity of NiSi2 (fluorite) with vacancies on sites of Si", "what_changes": "their number", "about": "These values are gathered from the members' own records, and the series may have further members that aren't given here. A pair of members is compared in the methods that have both. The methods disagree on it if two put it in opposite orders, each by more than any stated margin, and it's otherwise too close to tell if one is within that margin. Signs are counted likewise. A percentage is null where the mean size is within the margin. Agreement between methods doesn't show that they're right.", "quantities": [{"quantity": "the residual resistivity, in µΩ·cm", "methods_and_checks": ["The Kubo–Greenwood formula on plane-wave DFT in VASP, with our own extrapolation from an added scattering rate η to none, in three random supercells of about 200 sites, with their atoms at rest after relaxations by a learned potential and then PBEsol. The cells' scatter leaves a value unsure by several per cent or more, in all the methods alike, so close members' order is unsure. We didn't calculate whether a crystal would hold so much disorder. We compared about 680 of our results with about 3 defects for each 100 sites, in PBEsol, with the dilute limit by another method and program, which they needn't match exactly. In hosts with ample carriers, about 530 defects with no spin gave a median of 0.99 times that limit, with four fifths between 0.78 and 1.22 times, and all between 0.3 and 2.5. Another 70 weak scatterers, whose limit is under 5 µΩ·cm, gave 0.8 to 2.3 times, and 34 that were run with spin 0.2 to 1.9. In semimetals and other hosts with few carriers, 46 gave 0.1 to 3.3 times. That leaves out the cases that we call unresolved and ten whose guests lay in another place, and no larger amount was compared. The functionals share these errors, so their spread is no bound on them. This method narrowly passed its lab check on crystals. r²SCAN (or PBEsol, for three with moments) was off by a factor of 1.32 on average, where our limit for passing is 1.35, against the measured residual resistivities of 21 crystals with 2 to 26% of vacancies or solutes. It gave 0.6 to 1.3 times the measured value, but 3.5 times for one nitride whose perfect crystal is unstable. It put in the right order all ten pairs that differ only in amount, and whose measured values differ by over 20%. None had interstitials or exchanged atoms, and none was of NiAl, TiN, Ru, Mo, Rh or Ir."], "members": [{"member": "2.9 for each 100 of all its sites, which is 4% of its Si sites", "r²SCAN": 39.4, "PBEsol": 34.7, "LDA": 34.6}, {"member": "5.8 for each 100 of all its sites, which is 9% of its Si sites", "r²SCAN": 80.2, "PBEsol": 73.9, "LDA": 73.0}, {"member": "12.1 for each 100 of all its sites, which is 18% of its Si sites", "note": "A relaxation stopped early, with forces of up to 0.11 eV/Å and pressures of up to 0.7 GPa.", "r²SCAN": 131.0, "PBEsol": 120.0, "LDA": 117.0}], "agreement": {"margin": 2.0, "all methods": {"on_each_member's_sign": {"agree": 3, "disagree": 0}, "on_each_pair's_order": {"agree": 3, "disagree": 0}}, "PBEsol against r²SCAN": {"on_each_member's_sign": {"agree": 3, "disagree": 0}, "on_each_pair's_order": {"agree": 3, "disagree": 0}, "mean_difference": -7.33, "mean_absolute_difference_as_percent_of_the_mean_size": 8.8, "mean_absolute_difference_in_changes_between_members_as_percent_of_their_mean_size": 6.9}, "LDA against r²SCAN": {"on_each_member's_sign": {"agree": 3, "disagree": 0}, "on_each_pair's_order": {"agree": 3, "disagree": 0}, "mean_difference": -8.67, "mean_absolute_difference_as_percent_of_the_mean_size": 10.4, "mean_absolute_difference_in_changes_between_members_as_percent_of_their_mean_size": 10.0}}}]}